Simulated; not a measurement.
{"formula": "Sr2ZrPt4Sn3", "space_group": "P-4m2", "property": "orbital make-up of the electronic states", "method": {"name": "r²SCAN, with Löwdin's projections of the states", "program": "our DFT code", "known_error": "In our tests on 61 crystals, our DFT code and VASP agreed within 0.05 eV on a centre and 1 point on a share nine times in ten, but another choice of orbitals often changes a share by 10 to 60% of itself, and typically moves a centre by 0.1 eV, or by 0.3 for an early metal's d and 0.7 for a metal's p."}, "notes": ["Our DFT code projects the states on free atoms' orbitals, made orthogonal by Löwdin's method, and our own script averages over energy, so counts and shares are approximate.", "A shell's centre is the mean energy of the middle 80% of its filled states, over all its element's atoms, and its marks are the means around their 10% and 90% points. Its count includes its share of the bonds, so a formally empty shell has one too.", "Energies are from the Fermi level, and states are counted down to −12 eV, or −17 for Zr 4d, Sn 5s and Sn 5p. A shell may have gaps between its marks, so its centre is a mean and needn't be a level. Weight in a distant band can pull a mark far out, and the centre too.", "Densities of states are of both spins, and are converged to about 5%, except beside narrow peaks and in dips. Those at the Fermi level are averaged over about 0.1 eV, so beside a steep edge they take in its tail.", "The rest of the states lies in shells that aren't named, such as most elements' outer s, or in no orbital, as between the atoms. Most metals' empty p shells aren't projected on, so their neighbours' counts and shares take in part of that weight.", "The empty d shell of Sr is projected on for the shares, and not for the counts.", "The d shell of Sr is wide enough to take in part of the neighbours' states, so its weight at the Fermi level can be too high.", "These states are calculated without spin–orbit coupling, which would split Pt 5d and Sn 5p."], "values": {"filled_shells": {"Zr 4d": {"electrons_per_atom": 3.0, "centre_eV": -2.53, "lower_mark_eV": -5.1, "upper_mark_eV": -0.3}, "Pt 5d": {"electrons_per_atom": 9.1, "centre_eV": -3.56, "lower_mark_eV": -4.8, "upper_mark_eV": -2.0}, "Sn 5s": {"electrons_per_atom": 1.5, "centre_eV": -7.97, "lower_mark_eV": -9.4, "upper_mark_eV": -2.4}, "Sn 5p": {"electrons_per_atom": 3.0, "centre_eV": -3.27, "lower_mark_eV": -5.5, "upper_mark_eV": -0.5}}, "states_at_the_fermi_level_per_eV_per_atom": 0.54, "mean_states_per_eV_per_atom_in_ranges_from_the_fermi_level": {"−1.5 to 0 eV": 0.53, "−0.3 to 0 eV": 0.46, "0 to 0.3 eV": 0.67, "0 to 1.5 eV": 0.44}, "shares_at_the_fermi_level_percent": {"Sn 5p": 28, "Zr 4d": 24, "Pt 5d": 19, "Sr 4d": 16, "Sn 5s": 2, "the rest": 11}, "states_at_the_fermi_level_per_eV_per_atom_of_its_element": {"Sr 4d": 0.44, "Zr 4d": 1.3, "Pt 5d": 0.25, "Sn 5s": 0.031, "Sn 5p": 0.5}}, "structure": {"cell": {"a": 4.596, "c": 10.978}, "sites": [["Sr", "2g", 0, 0.5, 0.264], ["Zr", "1a", 0, 0, 0], ["Pt", "1c", 0.5, 0.5, 0.5], ["Pt", "1d", 0, 0, 0.5], ["Pt", "2g", 0, 0.5, 0.8653], ["Sn", "1b", 0.5, 0.5, 0], ["Sn", "2g", 0, 0.5, 0.6245]], "relaxed_in": "r²SCAN", "starting_structure": "a calculated one from the Alexandria database"}, "ground_state": {"method": "r²SCAN", "program": "our DFT code", "energy_above_hull_meV_per_atom": 101, "magnetic_order": "none"}, "notes_on_the_results": {"notes": ["Within 1.5 eV of the Fermi level the density of states, per eV and atom and averaged over about 0.1 eV, is highest (0.74) at +0.25 eV. It stays above half of that from −1.33 to +0.83 eV. Within 1.5 eV of the Fermi level it is lowest (0.27) at +1.35 eV."]}, "run_times": {"this_property": ["Our DFT code, r²SCAN single point with density of states, 2 runs (10 atoms, 256 k-points, 1,176-point k-mesh for the density of states): 56 s each on 16 vCPUs (Intel Xeon).", "Of these, the runs added for the analysis of the shells (methods run: r²SCAN) used 15 vCPU-minutes.", "Of these, the runs added for the analysis of the Fermi level (methods run: r²SCAN) used 15 vCPU-minutes.", "A calculation may also rest on runs that weren't added for it."]}}